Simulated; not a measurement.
{"material": "amorphous La₀.₉Ti₀.₁O₁.₅₅ on 4H-SiC", "family": "amorphous insulators on GaN and silicon carbide", "design": {"channel": "4H-SiC", "host": "La", "guest": "Ti", "share": 0.1, "nitrogen": 0}, "what": "one cell of amorphous La₀.₉Ti₀.₁O₁.₅₅", "formula": "La32Ti4O56", "method": "Quenched from the melt with the learned potential PET-MAD, which also gave the vibrations, and relaxed with its cell in r²SCAN (our DFT code). The gap with vibrations is from one snapshot, so its difference from the gap at rest is noisy. A gap is at Γ. It passes over one filled level for every 20 anions, and up to as many empty ones that are spread over fewer than ten atoms. The optical permittivity is from r²SCAN in VASP.", "check_against_measurements": {"summary": "Barriers for holes were compared with 18 photoemission values from three groups, mostly of simple oxides on GaN. A change of insulator within one group's values was 0.63 eV off, against 1.03 eV for predicting no change, but among the metal oxides alone it was hardly better than predicting no change. Barriers for electrons failed the same check (1.6 eV off, no better than no change), and oxynitrides, the interface's own dipole and the other properties are unchecked.", "properties": {"barrier for holes": {"bar": "missed, with an error in a change of 0.63 eV, where 0.5 was allowed and predicting no change gives 1.03", "least_change_taken_as_resolved": "0.65 eV"}}, "failed": {"barrier for electrons": "an error in a change of 1.63 eV, against a bar of 0.50 and 1.60 for predicting no change"}}, "known_limit": "Against 12 measured cases on GaN and SiC, ten of this method's conduction edges were within about 0.8 eV, as often high as low. MgO's was about 3 eV too low, and that of an oxide of Al and Ti 1.5 eV too high. So a change in the barrier for electrons between insulators was no better than predicting none.", "caveats": ["By our own rule, a cell is partly crystallised if its cations' strongest Bragg peak is over half a perfect crystal's. Glassy ones have 0.15 to 0.4 of it, and some lie between.", "The hybrid's gaps of these glasses can miss those of real films by about 2 eV either way. Silica's is 9.9 eV against a measured 8.9 (Afanas'ev and Stesmans, 2000), and MgO's barriers on GaN are 2.3 eV for holes and 0.1 for electrons, against a measured 1.2 and 2.8 (Supardan and colleagues, 2019)."], "quench_ps": 14.4, "partly_crystallised": true, "density_g_cm3": 6.166, "optical_permittivity_zz": 4.434, "gap_ev": {"r2scan": 3.808, "hse06": 4.731, "dielectric_dependent_pbe0": 5.264, "dielectric_dependent_pbe0_with_vibrations": 5.226}, "cations": {"La": {"anions_around": 6.656, "median_bond_angstrom": 2.459}, "Ti": {"anions_around": 5.5, "median_bond_angstrom": 1.941}}, "largest_force_left_ev_angstrom": 0.014, "structure_from_learned_potential": {"lattice_angstrom": [[11.387, 0.0, 0.0], [0.0, 11.387, 0.0], [0.0, 0.0, 11.387]], "sites_fractional": [["La", 0.0641, 0.9685, 0.053], ["La", 0.6484, 0.3128, 0.0641], ["O", 0.0194, 0.5462, 0.161], ["O", 0.648, 0.1347, 0.193], ["La", 0.1155, 0.4935, 0.3599], ["O", 0.6481, 0.6012, 0.4803], ["La", 0.3868, 0.4268, 0.1956], ["O", 0.9779, 0.8975, 0.6631], ["La", 0.0144, 0.7767, 0.4951], ["La", 0.9246, 0.2732, 0.5131], ["O", 0.9395, 0.6151, 0.3911], ["O", 0.7917, 0.8055, 0.7757], ["La", 0.1507, 0.5913, 0.0108], ["Ti", 0.0895, 0.0162, 0.3764], ["O", 0.4327, 0.8015, 0.433], ["O", 0.2426, 0.5734, 0.2031], ["O", 0.1979, 0.2967, 0.1774], ["La", 0.8026, 0.5462, 0.9277], ["O", 0.5312, 0.4837, 0.0269], ["O", 0.6925, 0.7514, 0.9778], ["Ti", 0.9662, 0.7996, 0.8023], ["O", 0.926, 0.9534, 0.8884], ["O", 0.8638, 0.4414, 0.6496], ["O", 0.2179, 0.5673, 0.7921], ["O", 0.2736, 0.0589, 0.0856], ["O", 0.2776, 0.1927, 0.7456], ["O", 0.7411, 0.3468, 0.8785], ["O", 0.722, 0.3139, 0.478], ["Ti", 0.7925, 0.8798, 0.9616], ["O", 0.3176, 0.9262, 0.7151], ["La", 0.0553, 0.4599, 0.7297], ["La", 0.7534, 0.482, 0.3267], ["La", 0.3062, 0.29, 0.558], ["La", 0.577, 0.202, 0.379], ["La", 0.4433, 0.5737, 0.4893], ["La", 0.2656, 0.2349, 0.9469], ["O", 0.4073, 0.1885, 0.2337], ["O", 0.5914, 0.3743, 0.2622], ["O", 0.9532, 0.0702, 0.436], ["La", 0.1149, 0.0405, 0.7293], ["O", 0.6915, 0.1559, 0.7179], ["La", 0.4981, 0.0954, 0.7613], ["La", 0.2374, 0.7312, 0.6766], ["O", 0.0456, 0.8705, 0.3076], ["O", 0.424, 0.668, 0.6773], ["O", 0.6574, 0.5701, 0.7681], ["O", 0.789, 0.4611, 0.1123], ["O", 0.0864, 0.13, 0.9203], ["O", 0.7063, 0.009, 0.9536], ["La", 0.2947, 0.7541, 0.2712], ["La", 0.5549, 0.6725, 0.1058], ["O", 0.1987, 0.6579, 0.4747], ["O", 0.4214, 0.6965, 0.9271], ["O", 0.8616, 0.9062, 0.1151], ["O", 0.9965, 0.6652, 0.7007], ["O", 0.1276, 0.8401, 0.841], ["O", 0.9377, 0.3559, 0.3226], ["O", 0.1067, 0.37, 0.546], ["O", 0.1763, 0.7925, 0.092], ["La", 0.9829, 0.3446, 0.1201], ["O", 0.9988, 0.4485, 0.9247], ["O", 0.2339, 0.111, 0.3849], ["La", 0.8301, 0.0681, 0.2424], ["La", 0.3147, 0.8603, 0.9506], ["Ti", 0.2502, 0.1546, 0.2237], ["O", 0.9501, 0.1569, 0.6868], ["O", 0.0725, 0.09, 0.2234], ["O", 0.5807, 0.9292, 0.642], ["O", 0.2885, 0.4318, 0.985], ["O", 0.7241, 0.6919, 0.2438], ["La", 0.782, 0.9888, 0.6055], ["O", 0.4365, 0.8469, 0.1449], ["La", 0.7896, 0.6342, 0.6221], ["O", 0.4764, 0.1982, 0.9513], ["La", 0.3733, 0.9656, 0.5243], ["O", 0.6949, 0.0156, 0.4026], ["O", 0.9378, 0.7223, 0.9539], ["O", 0.8532, 0.198, 0.0796], ["O", 0.4868, 0.9452, 0.8969], ["La", 0.6361, 0.8044, 0.3895], ["La", 0.57, 0.7819, 0.7839], ["La", 0.8476, 0.1618, 0.87], ["La", 0.919, 0.7143, 0.1969], ["O", 0.4572, 0.4071, 0.6457], ["La", 0.6653, 0.3614, 0.6801], ["O", 0.3276, 0.4196, 0.401], ["O", 0.8028, 0.8078, 0.5056], ["O", 0.4618, 0.6167, 0.2797], ["O", 0.4571, 0.1505, 0.5442], ["La", 0.4233, 0.51, 0.8396], ["O", 0.162, 0.9341, 0.5063], ["La", 0.5073, 0.0381, 0.0862]]}, "structure_after_r2scan": {"lattice_angstrom": [[11.666, 0.348, -0.273], [0.348, 11.32, 0.008], [-0.273, 0.008, 11.299]], "sites_fractional": [["La", 0.0671, 0.9646, 0.0673], ["La", 0.6435, 0.3121, 0.0612], ["O", 0.012, 0.5331, 0.1344], ["O", 0.6501, 0.1379, 0.1897], ["La", 0.1116, 0.5069, 0.3584], ["O", 0.6442, 0.5878, 0.4889], ["La", 0.3807, 0.4279, 0.1978], ["O", 0.9588, 0.9202, 0.659], ["La", 0.9995, 0.7988, 0.4763], ["La", 0.9272, 0.2742, 0.5049], ["O", 0.9462, 0.6379, 0.3652], ["O", 0.7932, 0.8118, 0.7763], ["La", 0.1469, 0.6013, 0.0096], ["Ti", 0.1036, 0.0229, 0.3781], ["O", 0.4224, 0.7959, 0.4445], ["O", 0.231, 0.5817, 0.2079], ["O", 0.2055, 0.2938, 0.1748], ["La", 0.8177, 0.5269, 0.9185], ["O", 0.51, 0.4724, 0.028], ["O", 0.714, 0.7466, 0.9888], ["Ti", 0.9688, 0.8025, 0.7924], ["O", 0.9288, 0.9508, 0.8956], ["O", 0.8667, 0.44, 0.646], ["O", 0.2067, 0.5595, 0.7868], ["O", 0.2854, 0.047, 0.1013], ["O", 0.2363, 0.2769, 0.7519], ["O", 0.7295, 0.3433, 0.8777], ["O", 0.7242, 0.3049, 0.4744], ["Ti", 0.7941, 0.8856, 0.9512], ["O", 0.3165, 0.9874, 0.7404], ["La", 0.067, 0.412, 0.7352], ["La", 0.7351, 0.4762, 0.3285], ["La", 0.3106, 0.2956, 0.5609], ["La", 0.5748, 0.1975, 0.3846], ["La", 0.4457, 0.5759, 0.4943], ["La", 0.2631, 0.2328, 0.9508], ["O", 0.4109, 0.1843, 0.2455], ["O", 0.5864, 0.3701, 0.2617], ["O", 0.9574, 0.0654, 0.4272], ["La", 0.1092, 0.0414, 0.7215], ["O", 0.7069, 0.1549, 0.7133], ["La", 0.5297, 0.0895, 0.7846], ["La", 0.2186, 0.7156, 0.6655], ["O", 0.088, 0.8841, 0.2994], ["O", 0.4115, 0.6726, 0.6833], ["O", 0.6715, 0.5744, 0.7668], ["O", 0.7624, 0.4872, 0.1058], ["O", 0.1043, 0.1078, 0.9264], ["O", 0.7045, 0.0159, 0.9378], ["La", 0.298, 0.7587, 0.2691], ["La", 0.5599, 0.6601, 0.1007], ["O", 0.186, 0.6674, 0.4664], ["O", 0.4197, 0.696, 0.9301], ["O", 0.8656, 0.8978, 0.1146], ["O", 0.9963, 0.6857, 0.6742], ["O", 0.1291, 0.837, 0.8194], ["O", 0.9241, 0.3655, 0.319], ["O", 0.1059, 0.3721, 0.5294], ["O", 0.1976, 0.7983, 0.0762], ["La", 0.9952, 0.3255, 0.1323], ["O", 0.9806, 0.3818, 0.9187], ["O", 0.2486, 0.1013, 0.3916], ["La", 0.8263, 0.0617, 0.2399], ["La", 0.3141, 0.8735, 0.9302], ["Ti", 0.2591, 0.1494, 0.2297], ["O", 0.9787, 0.2043, 0.6995], ["O", 0.0824, 0.1083, 0.2273], ["O", 0.5738, 0.9189, 0.6549], ["O", 0.2767, 0.4317, 0.9905], ["O", 0.7067, 0.6847, 0.2538], ["La", 0.7639, 0.9794, 0.6056], ["O", 0.482, 0.8476, 0.1899], ["La", 0.7981, 0.6365, 0.6193], ["O", 0.471, 0.1963, 0.9572], ["La", 0.3735, 0.9662, 0.5462], ["O", 0.681, 0.0108, 0.3984], ["O", 0.959, 0.7026, 0.9299], ["O", 0.8591, 0.1903, 0.0829], ["O", 0.4958, 0.9321, 0.9135], ["La", 0.6131, 0.8072, 0.3798], ["La", 0.5717, 0.7644, 0.7932], ["La", 0.8675, 0.1768, 0.8694], ["La", 0.8798, 0.6874, 0.1695], ["O", 0.4642, 0.4094, 0.6507], ["La", 0.6694, 0.3674, 0.6722], ["O", 0.3321, 0.4255, 0.4088], ["O", 0.794, 0.8033, 0.4974], ["O", 0.4586, 0.6099, 0.2732], ["O", 0.4607, 0.1469, 0.5584], ["La", 0.4031, 0.501, 0.8431], ["O", 0.1617, 0.943, 0.5255], ["La", 0.5069, 0.0305, 0.1025]]}, "run_times": ["r²SCAN and HSE06 on the channel's crystal in our DFT code (8 atoms): 8 s on 16 vCPUs (Intel Xeon).", "melt, quench and vibrations of the glass with PET-MAD, 6 runs (92 atoms): 1,781 to 1,910 s each on 4 vCPUs (AMD EPYC).", "r²SCAN relaxation of the glass in our DFT code, 6 runs (92 atoms): 167 to 620 s each on 16 vCPUs (AMD EPYC).", "levels of the glass in our DFT code, once with HSE06 and twice with dielectric-dependent PBE0, 6 runs (92 atoms): 241 to 458 s each on 16 vCPUs (AMD EPYC, Intel Xeon).", "melt and quench of the insulator on the channel with PET-MAD, 10 runs (264 atoms): 790 to 2,253 s each on 16 vCPUs (AMD EPYC, Intel Xeon).", "r²SCAN relaxation of the stack in our DFT code, 10 runs (360 atoms): 262 to 537 s each on 16 vCPUs (Intel Xeon)."]}